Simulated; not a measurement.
{"formula": "Sr2PtAs3", "space_group": "Fmmm", "property": "orbital make-up of the electronic states", "method": {"name": "r²SCAN+rVV10, with Löwdin's projections of the states", "program": "our DFT code", "known_error": "In our tests on 61 crystals, our DFT code and VASP agreed within 0.05 eV on a centre and 1 point on a share nine times in ten, but another choice of orbitals often changes a share by 10 to 60% of itself, and typically moves a centre by 0.1 eV, or by 0.3 for an early metal's d and 0.7 for a metal's p."}, "notes": ["Our DFT code projects the states on free atoms' orbitals, made orthogonal by Löwdin's method, and our own script averages over energy, so counts and shares are approximate.", "A shell's centre is the mean energy of the middle 80% of its filled states, over all its element's atoms, and its marks are the means around their 10% and 90% points. Its count includes its share of the bonds, so a formally empty shell has one too.", "Energies are from the Fermi level, and states are counted down to −12 eV, or −17 for As 4s and As 4p. A shell may have gaps between its marks, so its centre is a mean and needn't be a level. Weight in a distant band can pull a mark far out, and the centre too.", "Densities of states are of both spins, and are converged to about 5%, except beside narrow peaks and in dips. Those at the Fermi level are averaged over about 0.1 eV, so beside a steep edge they take in its tail.", "The rest of the states lies in shells that aren't named, such as most elements' outer s, or in no orbital, as between the atoms. Most metals' empty p shells aren't projected on, so their neighbours' counts and shares take in part of that weight.", "The empty d shell of Sr is projected on for the shares, and not for the counts.", "The d shell of Sr is wide enough to take in part of the neighbours' states, so its weight at the Fermi level can be too high.", "These states are calculated without spin–orbit coupling, which would split Pt 5d."], "structure": {"cell": {"a": 8.805, "b": 9.35, "c": 14.282}, "sites": [["Sr", "8f", 0.25, 0.25, 0.25], ["Sr", "8g", 0.2443, 0, 0], ["Pt", "8i", 0, 0, 0.3228], ["As", "8i", 0, 0, 0.1547], ["As", "16m", 0, 0.2214, 0.4149]], "relaxed_in": "r²SCAN+rVV10", "starting_structure": "a calculated one from the Alexandria database"}, "values": {"filled_shells": {"Pt 5d": {"electrons_per_atom": 9.2, "centre_eV": -3.38, "lower_mark_eV": -5.0, "upper_mark_eV": -1.5}, "As 4s": {"electrons_per_atom": 1.7, "centre_eV": -11.15, "lower_mark_eV": -13.0, "upper_mark_eV": -5.7}, "As 4p": {"electrons_per_atom": 3.9, "centre_eV": -3.25, "lower_mark_eV": -6.4, "upper_mark_eV": -0.7}}, "states_at_the_fermi_level_per_eV_per_atom": 0.32, "mean_states_per_eV_per_atom_in_ranges_from_the_fermi_level": {"−1.5 to 0 eV": 0.5, "−0.3 to 0 eV": 0.27, "0 to 0.3 eV": 0.41, "0 to 1.5 eV": 0.27}, "shares_at_the_fermi_level_percent": {"As 4p": 57, "Sr 4d": 20, "Pt 5d": 14, "As 4s": 4, "the rest": 5}, "states_at_the_fermi_level_per_eV_per_atom_of_its_element": {"Sr 4d": 0.2, "Pt 5d": 0.27, "As 4s": 0.023, "As 4p": 0.37}}, "ground_state": {"method": "r²SCAN+rVV10", "program": "our DFT code", "energy_above_hull_meV_per_atom": 101, "magnetic_order": "none"}, "notes_on_the_results": {"notes": ["Within 1.5 eV of the Fermi level the density of states, per eV and atom and averaged over about 0.1 eV, is highest (0.68) at −1.20 eV. Within 1.5 eV of the Fermi level it is lowest (0.15) at +0.95 eV."]}, "run_times": {"this_property": ["Our DFT code, r²SCAN+rVV10 single point with density of states, 2 runs (12 atoms, 6×6×6 k-mesh, 11×11×11 k-mesh for the density of states): 43 to 61 s each on 16 vCPUs.", "Of these, the runs added for the analysis of the shells (methods run: r²SCAN+rVV10) used 11 vCPU-minutes.", "Of these, the runs added for the analysis of the Fermi level (methods run: r²SCAN+rVV10) used 16 vCPU-minutes.", "A calculation may also rest on runs that weren't added for it."]}}